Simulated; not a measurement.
{"formula": "U3VSb5", "space_group": "P6_3/mcm", "property": "magnetic ground state among collinear orders", "method": {"name": "r²SCAN", "program": "dft", "known_error": "On compounds of Ce, Yb and the actinides in our tests, it told rightly whether a magnet has a net moment or is an antiferromagnet in 29 of 41, and gave moments to 30 of 43 that have no magnetic order. Its competing phases and elements may have used any of our builds. Put on one zero, their energies agreed within 0.13 meV per atom in nine of ten, but about one magnetic run in fifty ended in another state."}, "notes": ["The moments are spins alone, and a site's is that within a sphere whose radius is about 0.4 of its atom's shortest bond.", "A label such as Sb1 counts that element's sites, in the structure's order.", "The values with spin–orbit coupling rest on a further run, with no atom moved and the spins started along c. All the others leave it out. A small change in an actinide's spin doesn't show that the coupling matters little.", "The polarisation is averaged over about 0.1 eV.", "Moments that are too large can reverse the polarisation's sign, as they do in iron.", "A partly filled 5f shell has several states in r²SCAN, and a calculation can end in one that is up to 0.1 eV per atom above the lowest, with another gap and another ranking of the magnetic orders. In our tests, r²SCAN's volumes for metals with moments on uranium ran from 4% too small to 7% too large.", "The moments on uranium are the spins alone, without the orbital moment, which opposes the spin and is usually as large or larger. The real moments on uranium, and their order, may be quite different, and in many such metals they vanish.", "In our tests r²SCAN made most magnetic metals' net moments too large, a few by over half. A weak moment can be several times too large, and even a large one may not be real.", "DFT can miss strong correlation in the 5f bands of uranium, so the real states at the Fermi level may be quite different."], "caution": "Some of these results are doubtful; see the notes after them.", "values": {"magnetic_order": "ferromagnetic", "kind_of_order_is_decided_in_this_method": true, "net_moment_μB_per_formula_unit": 9.96, "magnetisation_T": 0.51, "site_moments_μB": {"U": 2.48, "V": 2.24, "Sb1": -0.11, "Sb2": -0.13}, "spin_polarisation_at_fermi_level_percent": 65, "with_spin_orbit": {"sizes_of_spin_moments_μB": {"U": 2.3, "V": 2.27}, "net_spin_moment_μB_per_formula_unit": 9.53}, "without_it_on_the_same_k_points": {"sizes_of_spin_moments_μB": {"U": 2.48, "V": 2.24}, "net_spin_moment_μB_per_formula_unit": 9.95}, "list_of_orders": [{"order": "parallel spins", "energy_meV_per_magnetic_atom": 0}, {"order": "spins opposed in none of the V–V pairs at 3.09 Å, none of the U–U pairs at 3.75 Å and 1/3 of the U–V pairs at 3.90 Å", "energy_meV_per_magnetic_atom": 8.0}, {"order": "U opposed to V (spins opposed in none of the V–V pairs at 3.09 Å, none of the U–U pairs at 3.75 Å and all of the U–V pairs at 3.90 Å)", "energy_meV_per_magnetic_atom": 30}, {"order": "spins opposed in all of the V–V pairs at 3.09 Å, all of the U–U pairs at 3.75 Å and half of the U–V pairs at 3.90 Å", "energy_meV_per_magnetic_atom": 72}]}, "structure": {"cell": {"a": 9.244, "c": 6.211}, "sites": [["U", "6g", 0.387, 0, 0.25], ["V", "2b", 0, 0, 0], ["Sb", "4d", "1/3", "2/3", 0], ["Sb", "6g", 0.744, 0, 0.25]], "relaxed_in": "r²SCAN", "starting_structure": "a calculated one from the Materials Project"}, "ground_state": {"method": "r²SCAN", "program": "dft", "energy_above_hull_meV_per_atom": 0}, "notes_on_the_results": {"notes": ["By their coarse meshes of k-points, the list's energies can be several meV off.", "This is the lowest state found from ten collinear starts. The list's distances and energies, per U or V atom, are from rougher runs with fewer k-points, on the structure relaxed from parallel spins. With the two compared states relaxed and with the full k-points, the best other state lies 7.4 meV per U or V atom higher. The list leaves out further states, from +39 up."]}}